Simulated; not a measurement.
{"formula": "C10H22N4O8", "space_group": "P1", "property": "electric field gradients and quadrupole couplings", "method": {"name": "r²SCAN+rVV10", "program": "dft", "known_error": "In our tests on 74 crystals, 83 quadrupole couplings of various elements lay typically 10% from the measured ones, and within 25% four times in five, though small ones can be far off."}, "notes": ["The gradients are for atoms at rest. Vzz is the tensor's principal value of largest size. A coupling is the size of eQVzz/h, for the isotope's tabulated quadrupole moment Q (Stone, IAEA, INDC(NDS)-0833, 2021). A site's number counts its element's sites in the structure's order.", "Our tests had no ²H, and no ¹⁴N in a molecule. Where water or a CH₃, NH₃ or NH₄ group turns, a measured coupling is an average, and can be far smaller.", "The remaining notes are on the crystal's structure and ground state.", "In a crystal of molecules, the gap in r²SCAN+rVV10 was typically 35 to 45% narrower than by G₀W₀ in our tests."], "caution": "Some of these results are doubtful; see the notes after them.", "structure": {"cell": {"a": 5.305, "b": 7.574, "c": 9.643, "alpha": 109.77, "beta": 96.41, "gamma": 100.54}, "sites": [["C", "1a", 0, 0, 0], ["C", "1a", 0.0155, 0.0322, 0.1654], ["C", "1a", 0.0333, 0.5385, 0.1334], ["C", "1a", 0.2816, 0.6407, 0.1778], ["C", "1a", 0.348, 0.1451, 0.3921], ["C", "1a", 0.4671, 0.6982, 0.3209], ["C", "1a", 0.6225, -0.0192, 0.7145], ["C", "1a", 0.6829, 0.807, 0.7457], ["C", "1a", 0.7465, 0.8513, 0.914], ["C", "1a", 0.8591, 0.4504, 0.2151], ["H", "1a", 0.0094, 0.1355, 0.981], ["H", "1a", 0.0054, 0.9755, 0.4043], ["H", "1a", 0.0628, 0.858, 0.6981], ["H", "1a", 0.1682, 0.9465, 0.9619], ["H", "1a", 0.2056, 0.5572, 0.3957], ["H", "1a", 0.2176, 0.4615, 0.8144], ["H", "1a", 0.2541, 0.0554, 0.5597], ["H", "1a", 0.3981, 0.2213, 0.2133], ["H", "1a", 0.3701, 0.6922, 0.0982], ["H", "1a", 0.4405, 0.2542, 0.8087], ["H", "1a", 0.5195, 0.3911, 0.9725], ["H", "1a", 0.5123, 0.6863, 0.6965], ["H", "1a", 0.5819, 0.9013, 0.9605], ["H", "1a", 0.6638, 0.2063, 0.5523], ["H", "1a", 0.7107, 0.3135, 0.4202], ["H", "1a", 0.7495, 0.7153, 0.9296], ["H", "1a", 0.8387, 0.6945, 0.5562], ["H", "1a", 0.8635, 0.104, 0.2085], ["H", "1a", 0.9258, 0.3622, 0.7568], ["H", "1a", 0.9565, 0.6362, 0.7014], ["H", "1a", 0.9729, 0.8915, 0.1763], ["H", "1a", 0.9411, 0.5136, 0.0199], ["O", "1a", 0.0487, 0.4847, 0.7787], ["O", "1a", 0.4028, 0.634, 0.4253], ["O", "1a", 0.3962, 0.008, 0.7286], ["O", "1a", 0.4797, 0.3924, 0.8713], ["O", "1a", 0.6335, 0.3592, 0.1441], ["O", "1a", 0.6832, 0.8025, 0.338], ["O", "1a", 0.7986, 0.087, 0.6836], ["O", "1a", 0.9404, 0.4674, 0.3496], ["N", "1a", 0.1914, 0.0485, 0.454], ["N", "1a", 0.2716, 0.1403, 0.2542], ["N", "1a", 0.585, 0.2489, 0.471], ["N", "1a", 0.8994, 0.7453, 0.6702]], "relaxed_in": "r²SCAN+rVV10", "starting_structure": "a measured one from the Crystallography Open Database"}, "values": {"sites": {"C1": {"Vzz_1e21_V_per_m2": -0.64, "asymmetry": 0.8}, "C2": {"Vzz_1e21_V_per_m2": 3.13, "asymmetry": 0.27}, "C3": {"Vzz_1e21_V_per_m2": 3.48, "asymmetry": 0.42}, "C4": {"Vzz_1e21_V_per_m2": 3.1, "asymmetry": 0.54}, "C5": {"Vzz_1e21_V_per_m2": 2.63, "asymmetry": 0.07}, "C6": {"Vzz_1e21_V_per_m2": 3.48, "asymmetry": 0.68}, "C7": {"Vzz_1e21_V_per_m2": 3.83, "asymmetry": 0.27}, "C8": {"Vzz_1e21_V_per_m2": 3.63, "asymmetry": 0.15}, "C9": {"Vzz_1e21_V_per_m2": 1.05, "asymmetry": 1.0}, "C10": {"Vzz_1e21_V_per_m2": 3.62, "asymmetry": 0.34}, "H1": {"Vzz_1e21_V_per_m2": 2.7, "asymmetry": 0.03, "isotope": "2H", "quadrupole_coupling_size_MHz": 0.186, "highest_NQR_line_MHz": 0.141}, "H2": {"Vzz_1e21_V_per_m2": 3.33, "asymmetry": 0.18, "isotope": "2H", "quadrupole_coupling_size_MHz": 0.23, "highest_NQR_line_MHz": 0.183}, "H3": {"Vzz_1e21_V_per_m2": 2.62, "asymmetry": 0.06, "isotope": "2H", "quadrupole_coupling_size_MHz": 0.181, "highest_NQR_line_MHz": 0.138}, "H4": {"Vzz_1e21_V_per_m2": 2.72, "asymmetry": 0.04, "isotope": "2H", "quadrupole_coupling_size_MHz": 0.188, "highest_NQR_line_MHz": 0.143}, "H5": {"Vzz_1e21_V_per_m2": 1.31, "asymmetry": 0.35, "isotope": "2H", "quadrupole_coupling_size_MHz": 0.091, "highest_NQR_line_MHz": 0.076}, "H6": {"Vzz_1e21_V_per_m2": 2.98, "asymmetry": 0.15, "isotope": "2H", "quadrupole_coupling_size_MHz": 0.206, "highest_NQR_line_MHz": 0.162}, "H7": {"Vzz_1e21_V_per_m2": 3.17, "asymmetry": 0.2, "isotope": "2H", "quadrupole_coupling_size_MHz": 0.219, "highest_NQR_line_MHz": 0.176}, "H8": {"Vzz_1e21_V_per_m2": 2.81, "asymmetry": 0.25, "isotope": "2H", "quadrupole_coupling_size_MHz": 0.194, "highest_NQR_line_MHz": 0.158}, "H9": {"Vzz_1e21_V_per_m2": 2.82, "asymmetry": 0.05, "isotope": "2H", "quadrupole_coupling_size_MHz": 0.195, "highest_NQR_line_MHz": 0.149}, "H10": {"Vzz_1e21_V_per_m2": 3.29, "asymmetry": 0.13, "isotope": "2H", "quadrupole_coupling_size_MHz": 0.227, "highest_NQR_line_MHz": 0.178}, "H11": {"Vzz_1e21_V_per_m2": 3.48, "asymmetry": 0.12, "isotope": "2H", "quadrupole_coupling_size_MHz": 0.241, "highest_NQR_line_MHz": 0.188}, "H12": {"Vzz_1e21_V_per_m2": 2.68, "asymmetry": 0.07, "isotope": "2H", "quadrupole_coupling_size_MHz": 0.185, "highest_NQR_line_MHz": 0.142}, "H13": {"Vzz_1e21_V_per_m2": 2.72, "asymmetry": 0.04, "isotope": "2H", "quadrupole_coupling_size_MHz": 0.188, "highest_NQR_line_MHz": 0.143}, "H14": {"Vzz_1e21_V_per_m2": 3.13, "asymmetry": 0.21, "isotope": "2H", "quadrupole_coupling_size_MHz": 0.217, "highest_NQR_line_MHz": 0.174}, "H15": {"Vzz_1e21_V_per_m2": 3.1, "asymmetry": 0.2, "isotope": "2H", "quadrupole_coupling_size_MHz": 0.214, "highest_NQR_line_MHz": 0.171}, "H16": {"Vzz_1e21_V_per_m2": 2.66, "asymmetry": 0.04, "isotope": "2H", "quadrupole_coupling_size_MHz": 0.184, "highest_NQR_line_MHz": 0.14}, "H17": {"Vzz_1e21_V_per_m2": 3.12, "asymmetry": 0.03, "isotope": "2H", "quadrupole_coupling_size_MHz": 0.215, "highest_NQR_line_MHz": 0.163}, "H18": {"Vzz_1e21_V_per_m2": 2.65, "asymmetry": 0.06, "isotope": "2H", "quadrupole_coupling_size_MHz": 0.183, "highest_NQR_line_MHz": 0.14}, "H19": {"Vzz_1e21_V_per_m2": 3.83, "asymmetry": 0.12, "isotope": "2H", "quadrupole_coupling_size_MHz": 0.265, "highest_NQR_line_MHz": 0.206}, "H20": {"Vzz_1e21_V_per_m2": 2.1, "asymmetry": 0.03, "isotope": "2H", "quadrupole_coupling_size_MHz": 0.145, "highest_NQR_line_MHz": 0.11}, "H21": {"Vzz_1e21_V_per_m2": 2.64, "asymmetry": 0.09, "isotope": "2H", "quadrupole_coupling_size_MHz": 0.182, "highest_NQR_line_MHz": 0.141}, "H22": {"Vzz_1e21_V_per_m2": 2.68, "asymmetry": 0.05, "isotope": "2H", "quadrupole_coupling_size_MHz": 0.186, "highest_NQR_line_MHz": 0.141}, "O1": {"Vzz_1e21_V_per_m2": -13.6, "asymmetry": 0.75, "isotope": "17O", "quadrupole_coupling_size_MHz": 8.41, "highest_NQR_line_MHz": 2.32}, "O2": {"Vzz_1e21_V_per_m2": 11.5, "asymmetry": 0.14, "isotope": "17O", "quadrupole_coupling_size_MHz": 7.11, "highest_NQR_line_MHz": 2.12}, "O3": {"Vzz_1e21_V_per_m2": -11.6, "asymmetry": 0.76, "isotope": "17O", "quadrupole_coupling_size_MHz": 7.18, "highest_NQR_line_MHz": 1.98}, "O4": {"Vzz_1e21_V_per_m2": -12.9, "asymmetry": 0.78, "isotope": "17O", "quadrupole_coupling_size_MHz": 8.01, "highest_NQR_line_MHz": 2.19}, "O5": {"Vzz_1e21_V_per_m2": -13.3, "asymmetry": 0.41, "isotope": "17O", "quadrupole_coupling_size_MHz": 8.23, "highest_NQR_line_MHz": 2.4}, "O6": {"Vzz_1e21_V_per_m2": -15.2, "asymmetry": 0.14, "isotope": "17O", "quadrupole_coupling_size_MHz": 9.42, "highest_NQR_line_MHz": 2.81}, "O7": {"Vzz_1e21_V_per_m2": -13.0, "asymmetry": 0.38, "isotope": "17O", "quadrupole_coupling_size_MHz": 8.08, "highest_NQR_line_MHz": 2.36}, "O8": {"Vzz_1e21_V_per_m2": 10.2, "asymmetry": 1.0, "isotope": "17O", "quadrupole_coupling_size_MHz": 6.32, "highest_NQR_line_MHz": 1.67}, "N1": {"Vzz_1e21_V_per_m2": -7.44, "asymmetry": 0.43, "Vzz_axis": "at 89° to the line to its nearest atom, an H", "isotope": "14N", "quadrupole_coupling_size_MHz": 3.68, "highest_NQR_line_MHz": 3.15}, "N2": {"Vzz_1e21_V_per_m2": -8.59, "asymmetry": 0.37, "Vzz_axis": "at 89° to the line to its nearest atom, an H", "isotope": "14N", "quadrupole_coupling_size_MHz": 4.24, "highest_NQR_line_MHz": 3.57}, "N3": {"Vzz_1e21_V_per_m2": -8.0, "asymmetry": 0.42, "Vzz_axis": "at 79° to the line to its nearest atom, an H", "isotope": "14N", "quadrupole_coupling_size_MHz": 3.95, "highest_NQR_line_MHz": 3.38}, "N4": {"Vzz_1e21_V_per_m2": 2.3, "asymmetry": 0.75, "Vzz_axis": "at 59° to the line to its nearest atom, an H", "isotope": "14N", "quadrupole_coupling_size_MHz": 1.13, "highest_NQR_line_MHz": 1.06}}}, "ground_state": {"method": "r²SCAN+rVV10", "program": "dft", "energy_above_hull_meV_per_atom": 110, "magnetic_order": "none"}, "notes_on_the_results": {"notes": ["By Löwdin's projections, N1's p orbital along the axis of Vzz holds 1.67 electrons, and the two across it 1.29 each on average; N2's p orbital along the axis of Vzz holds 1.64 electrons, and the two across it 1.23 each on average; N3's p orbital along the axis of Vzz holds 1.69 electrons, and the two across it 1.28 each on average. These counts move charge from anions to cations, so they compare only between sites with like neighbours, and to about 0.03 electron. In our tests such counts followed large changes of a gradient, but not always those of about 10%.", "Where the asymmetry is near 1, Vzz's sign and axis say little.", "The remaining notes are on the crystal's structure and ground state.", "The crystal's relaxation moved far from the starting structure.", "Its volume ends 8% smaller than in the measured structure from which it began. The calculation leaves out thermal and zero-point expansion."]}, "run_times": {"this_property": ["r²SCAN+rVV10 single point with electric field gradients (44 atoms, 140 k-points): 21 s on 16 vCPUs (AMD EPYC).", "r²SCAN+rVV10 single point (44 atoms, 140 k-points): 48 s on 16 vCPUs (AMD EPYC).", "Together these used 18 vCPU-minutes."]}}